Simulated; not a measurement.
{"film": "amorphous In–Ga–Zn oxide (In:Ga:Zn = 3:1:2)", "defect": "one added H", "series": "Added H atoms in amorphous In–Ga–Zn oxide (In:Ga:Zn = 3:1:2), from site to site", "method": "Plane-wave PAW DFT in our DFT code, at the one k-point (¼, ¼, ¼) and at the film's own fixed lattice. r²SCAN found the structures, with the middle of a smooth cutoff at 330 eV in the searches and then at 540 eV. HSE06, DD-PBE0 and HISS are single points at those structures, at 510 eV. DD-PBE0 has 1/ε∞ = 0.26 of exact exchange, by the film's calculated ε∞, and HISS is a double range-separated hybrid. An even number of electrons was relaxed without spin, and then tested for a lower magnetic state in r²SCAN, but in the hybrids only at saddles with a narrow gap. \"HSE06, relaxed\" is no single point, but has each structure converged again in HSE06. At each charge DFT relaxed starting structures about the site, and for a full shell that stayed there a learned potential proposed more. The lowest form at the site was taken, which needn't be the lowest in the cell. Where hops were searched, it then settled, step by step, into any lower minimum that it reaches with its electrons kept, either over less than 0.2 eV or, if that minimum is no hop away, by a way no higher than its lowest hop. Values are for the settled form unless they say otherwise. H was searched throughout one sphere, of radius 3.5 Å about an O, so its forms lie at different places. At +1 it's a hydroxyl. At −1 it was searched as H⁻ on metal, and separately as a hydroxyl beside two electrons that metals trap within 4.2 Å of the H, and a level takes the lower of those in each method unless it says otherwise. That second search mostly began by drawing two metals together as the O between them made way. It had no learned potential, hops or settling, so how fast its form arises is unknown, and charge 0 wasn't started from it. A hop moves an O or H by over 1.5 Å to another site, or changes what an H is bonded to. It keeps any trapped electrons at every minimum and saddle on its way, and in r²SCAN has a barrier back of at least 0.15 eV. Its barrier is r²SCAN's highest saddle over the start, with no zero-point energy or correction for images. Where it has several, those within 0.1 eV of that one were tested too, and some lower ones, as where its prefactor is large. Its rate adds the waiting time over any of them that lengthens the wait by a quarter or more in some method. An untested one may still be the slowest. A rate is along that one way, and counts no time in any minimum but the start. A hop's end may fall further. A single hop may be undone, so these aren't the activation energies of diffusion. Climbing-image nudged elastic bands (NEBs) ran towards the likeliest neighbouring minima. A saddle was sought at each hump, and any that converged was relaxed down both sides, until saddles, or NEBs with no hump, joined the two ends, or a few rounds had run. The lowest hops found are given, with each sort of end in turn. Rates are from harmonic transition-state theory with quantum modes and no thermal expansion, times Skodje and Truhlar's tunnelling factor for a parabolic barrier. A prefactor is one saddle's rate divided by exp(−barrier/kT), so it includes the zero-point energy, which the barrier leaves out. Every method's rate has r²SCAN's prefactor, in which any other mode within 15 cm⁻¹ of zero counts as 15. The modes are the whole cell's, at the lower cutoff. Structures and charges are r²SCAN's. In, Ga and Zn count as bonded to O within 2.65, 2.35 and 2.5 Å, and to H within 2.45, 2.2 and 2.25. A bond to O is broken or made if it passes that by 0.15 Å on both sides. Coordinates are in Å from the O, the vacant site, the H or the middle of two H.", "film's_making": "The film is modelled by 7 cubic, periodic and stoichiometric cells of 168 atoms, with no surface and no hydrogen of their own. A learned potential cooled each from a melt, at 10 K/ps from 1,900 to 700 K, at no pressure. 1 more of this film's cells was dropped for beginning to crystallise. r²SCAN relaxed the cells to zero pressure, though a cube keeps a shear stress of about 1 GPa, and aged them: it put a vacancy (neutral, and +2) or a proton at each O, or a hydride beside each metal atom, relaxed, undid that and relaxed again, and kept any form that was over 0.04 eV lower with no O–O or metal–metal bond. A wider search can still find lower ones. A sputtered or ALD film isn't made so, and its structure may differ.", "known_errors": "At 34 sites r²SCAN's search was repeated with twice the effort and another seed. Of their 50 lowest barriers, 37 stayed within 0.05 eV. The rest moved by a median of 24%, and three several-fold, mostly as the defect began in another form. At the full cutoff and with opposite finite differences, 12 hops' r²SCAN prefactors moved by 0.08 of a decade (root mean square; 20%), but the harmonic approximation itself wasn't tested. Converged again in cells eight times as large, in r²SCAN at the lower cutoff, 61 barriers moved by 0.10 eV (root mean square; 12% of their mean), and most where the defect rearranges the film widely. Nine more had saddles whose filled level lay over r²SCAN's conduction edge or within 0.3 eV of it, and at least four of those ionised. Even with their electrons kept at the defect, the nine fell by 25% on average (17% in HSE06 at those structures), and two by over 75%. At the same structures, 31 r²SCAN barriers differed in VASP by 0.05 eV (root mean square; 6%). Against the RPA at the same structures, 36 barriers of defects with H were on average 12% lower in r²SCAN, and 7 to 8% in HSE06 and DD-PBE0, while HISS's scattered by 12%. For 24 of bare vacancies, the root mean square difference was 5% in HSE06 and DD-PBE0, 10% in r²SCAN and 14% in HISS. ", "lab_check": "We found no measurement of single hops in a film, or of H⁻'s, so only H⁺'s long-range diffusion was tested. For H⁺ in crystalline In₂O₃, HSE06's diffusivity at 450 °C was 6 times the measured one, within our bar of 30 times, but its activation energy was 44% (0.21 eV) too high, which misses our bar of 25%. In amorphous InGaZnO₄, HSE06's diffusivity (a geometric mean of eight cells) was off from four measured ones by a factor of 12 (from the logarithms' root mean square), within the bar of 30, being about 12 times too low at 100 °C and 19 times too high at 400. Its activation energy was 54% (0.44 eV) over the slope through those four, which misses the bar of 25%, and the other methods' were 46 to 68% over. The search was widened after the first comparison, in which HSE06 had a factor of 14 and 61%. The four are from one study, by way of a later paper's figure, of films rich in H whose ratio we took to be 1:1:1, and don't lie on one line: deuterium's slope up to 200 °C is 0.89 eV, and H's from 300 °C is 1.29. In crystalline ZnO, where we set no bar as measured slopes disagree, HSE06's diffusivity at 300 °C was about 85 times two measured ones, which traps may lower. Models of films' anneals and transistors' drift that were built on like calculations have missed their tests against measurements.", "cell": {"atoms": "In36 Ga12 Zn24 O96", "side_Å": 12.86, "film's_density_g/cm³": 6.19}, "site": "cell 6, site 148, an O that was chosen at random, apart from its cell's others", "charges": [{"charge": "+1", "start": {"hydrogen_is": "a hydroxyl", "hydrogen": [{"nearest_O_Å": 1.015, "next_O_Å": 1.53, "between_those_O_Å": 2.54, "nearest_O's_metals": "Ga at 1.86 Å (5 O), In at 2.11 Å (6 O)", "Bader_charge_e": 0.63}]}, "search": "27 relaxations at neighbouring places, 67 NEBs and 81 saddles", "hops": [{"hop": "the proton moves to another O", "saddles_on_the_way": 2, "H_moves_Å": [1.09], "film's_change": {"furthest_move": "In by 0.81 Å", "move_over_0.5_Å": "1 In and 4 O", "bonds_broken": "3 In–O, 1 Ga–O and 1 Zn–O", "bonds_made": "2 In–O, 1 Ga–O and 1 Zn–O"}, "saddle": {"its_unstable_mode_moves_most": "H", "hydrogen": [{"nearest_O_Å": 1.182, "next_O_Å": 1.29, "between_those_O_Å": 2.47, "nearest_O's_metals": "Ga at 1.86 Å (4 O), In at 2.17 Å (6 O), In at 2.36 Å (6 O)", "Bader_charge_e": 0.62}], "atoms_within_3.5_Å_of_the_moving_H_xyz": "H 0.00 0.00 0.00; O -0.53 1.02 0.27; O 0.47 -1.13 -0.43; Ga 0.14 2.19 -1.02; O 1.68 0.35 1.74; In -2.41 0.25 1.03; O -0.21 1.08 -2.53; In -1.37 -2.34 -0.56; In 2.64 -0.93 0.30; In 0.84 -0.98 -2.57; O -0.88 0.22 2.76; O -2.71 -0.58 -1.07; In 0.25 1.94 2.30; O -2.02 -1.82 1.34; O 1.95 2.33 -1.05; O 2.83 -0.41 -1.88; In 0.69 -1.09 3.19", "imaginary_wavenumber_cm⁻¹": 781}, "end": {"hydrogen_is": "a hydroxyl", "hydrogen": [{"nearest_O_Å": 0.99, "next_O_Å": 1.87, "between_those_O_Å": 2.84, "nearest_O's_metals": "In at 2.23 Å (6 O), In at 2.28 Å (6 O), In at 2.40 Å (7 O)", "Bader_charge_e": 0.61}]}, "end_over_the_start_eV": {"r²SCAN": 0.09, "HSE06": 0.01, "DD-PBE0": 0.01, "HISS": -0.14, "HSE06, relaxed": 0.01}, "barrier_eV": {"r²SCAN": 0.37, "HSE06": 0.34, "DD-PBE0": 0.34, "HISS": 0.28, "HSE06, relaxed": 0.34}, "barrier's_range_across_methods": {"eV": 0.09, "percent_of_their_mean": 28}, "zero-point_change_eV": -0.07, "other_saddles_that_slow_it": [{"over_r²SCAN's_highest_eV": {"r²SCAN": -0.06, "HSE06": -0.07, "DD-PBE0": -0.07, "HISS": -0.09}, "imaginary_wavenumber_cm⁻¹": 79, "zero-point_change_eV": 0.03, "prefactor_THz": {"100 °C": 1.1, "250 °C": 1.4, "400 °C": 1.5}}], "rates": {"100 °C": {"prefactor_THz": 17.0, "log10_of_the_rate_per_second": {"r²SCAN": 7.6, "HSE06": 8.2, "DD-PBE0": 8.2, "HISS": 9.1, "HSE06, relaxed": 8.2}, "range_in_decades": 1.6, "H's_rate_over_D's": 1.3}, "250 °C": {"prefactor_THz": 9.6, "log10_of_the_rate_per_second": {"r²SCAN": 8.9, "HSE06": 9.3, "DD-PBE0": 9.3, "HISS": 10.0, "HSE06, relaxed": 9.3}, "range_in_decades": 1.1, "H's_rate_over_D's": 1.3}, "400 °C": {"prefactor_THz": 6.9, "log10_of_the_rate_per_second": {"r²SCAN": 9.6, "HSE06": 9.9, "DD-PBE0": 9.9, "HISS": 10.4, "HSE06, relaxed": 9.9}, "range_in_decades": 0.8, "H's_rate_over_D's": 1.3}}, "notes": ["Its rates, and H's over D's (in r²SCAN), count the other saddle given too, while the barrier and the prefactor beside them are those of r²SCAN's highest alone. A height over it is from single points at both saddles, as the search left them, with spin tested only at a narrow gap. Relaxed HSE06 takes HSE06's."]}, {"hop": "the proton moves to another O", "saddles_on_the_way": 4, "at_the_highest": "H turns on its O", "H_moves_Å": [4.1], "film's_change": {"furthest_move": "O by 0.90 Å", "move_over_0.5_Å": "4 O and 1 In", "bonds_broken": "2 In–O and 1 Ga–O", "bonds_made": "2 In–O, 1 Ga–O and 1 Zn–O"}, "saddle": {"its_unstable_mode_moves_most": "H", "hydrogen": [{"nearest_O_Å": 0.961, "next_O_Å": 2.17, "between_those_O_Å": 2.97, "nearest_O's_metals": "Ga at 1.85 Å (4 O), Zn at 1.93 Å (4 O)", "Bader_charge_e": 0.57}], "atoms_within_3.5_Å_of_the_moving_H_xyz": "H 0.00 0.00 0.00; O -0.46 0.52 0.67; O 1.18 0.25 -1.81; O 0.73 -2.17 -0.33; In 2.26 -0.59 -0.18; Ga -2.30 0.31 0.59; In -0.98 0.06 -2.39; O -2.38 -0.84 -0.89; Zn 0.10 1.91 1.89; O -0.75 2.04 -2.05; O 2.19 -1.12 1.80; Ga 1.14 2.21 -2.10; In -1.26 -2.93 -0.95; In 0.57 -2.76 1.83; O 2.04 2.74 -0.56", "imaginary_wavenumber_cm⁻¹": 559}, "end": {"hydrogen_is": "a hydroxyl", "hydrogen": [{"nearest_O_Å": 0.993, "next_O_Å": 1.77, "between_those_O_Å": 2.7, "nearest_O's_metals": "Ga at 1.91 Å (4 O), Zn at 1.98 Å (4 O)", "Bader_charge_e": 0.61}]}, "end_over_the_start_eV": {"r²SCAN": 0.54, "HSE06": 0.41, "DD-PBE0": 0.4, "HISS": 0.23, "HSE06, relaxed": 0.41}, "barrier_eV": {"r²SCAN": 1.1, "HSE06": 0.96, "DD-PBE0": 0.95, "HISS": 0.76, "HSE06, relaxed": 0.96}, "barrier's_range_across_methods": {"eV": 0.34, "percent_of_their_mean": 36}, "zero-point_change_eV": 0.06, "rates": {"100 °C": {"prefactor_THz": 1.4, "log10_of_the_rate_per_second": {"r²SCAN": -2.7, "HSE06": -0.8, "DD-PBE0": -0.7, "HISS": 1.9, "HSE06, relaxed": -0.8}, "range_in_decades": 4.6, "H's_rate_over_D's": 1.2}, "250 °C": {"prefactor_THz": 2.4, "log10_of_the_rate_per_second": {"r²SCAN": 1.7, "HSE06": 3.1, "DD-PBE0": 3.2, "HISS": 5.1, "HSE06, relaxed": 3.1}, "range_in_decades": 3.3, "H's_rate_over_D's": 1.2}, "400 °C": {"prefactor_THz": 3.2, "log10_of_the_rate_per_second": {"r²SCAN": 4.2, "HSE06": 5.3, "DD-PBE0": 5.4, "HISS": 6.8, "HSE06, relaxed": 5.3}, "range_in_decades": 2.6, "H's_rate_over_D's": 1.2}}}, {"hop": "the proton moves to another O", "saddles_on_the_way": 3, "at_the_highest": "H turns on its O", "H_moves_Å": [4.1], "film's_change": {"furthest_move": "O by 0.94 Å", "move_over_0.5_Å": "3 O and 1 In", "bonds_broken": "2 In–O and 1 Ga–O", "bonds_made": "2 In–O, 1 Ga–O and 1 Zn–O"}, "saddle": {"its_unstable_mode_moves_most": "H", "hydrogen": [{"nearest_O_Å": 0.964, "next_O_Å": 2.08, "between_those_O_Å": 2.74, "nearest_O's_metals": "Ga at 1.92 Å (5 O), In at 2.18 Å (6 O)", "Bader_charge_e": 0.53}], "atoms_within_3.5_Å_of_the_moving_H_xyz": "H 0.00 0.00 0.00; O 0.70 -0.05 0.66; O -1.21 -1.60 -0.55; Ga 1.72 1.21 -0.36; In -1.02 -0.88 1.72; O -2.05 0.78 0.79; O 1.34 0.01 -1.92; In -0.85 0.02 -2.20; O 0.28 2.37 -0.78; O 1.98 2.26 1.33; Zn 0.12 3.12 1.02; In 0.12 -3.34 -0.06; O 0.60 -0.75 3.28; O -0.52 -2.89 1.87", "imaginary_wavenumber_cm⁻¹": 583}, "end": {"hydrogen_is": "a hydroxyl", "hydrogen": [{"nearest_O_Å": 0.979, "next_O_Å": 2.04, "between_those_O_Å": 3.0, "nearest_O's_metals": "In at 2.12 Å (5 O), In at 2.22 Å (6 O), In at 2.51 Å (6 O)", "Bader_charge_e": 0.6}]}, "end_over_the_start_eV": {"r²SCAN": 0.32, "HSE06": 0.27, "DD-PBE0": 0.26, "HISS": 0.12, "HSE06, relaxed": 0.27}, "barrier_eV": {"r²SCAN": 1.22, "HSE06": 1.2, "DD-PBE0": 1.2, "HISS": 1.15, "HSE06, relaxed": 1.2}, "barrier's_range_across_methods": {"eV": 0.07, "percent_of_their_mean": 6}, "zero-point_change_eV": 0.02, "rates": {"100 °C": {"prefactor_THz": 9.9, "log10_of_the_rate_per_second": {"r²SCAN": -3.5, "HSE06": -3.2, "DD-PBE0": -3.2, "HISS": -2.5, "HSE06, relaxed": -3.2}, "range_in_decades": 1.0, "H's_rate_over_D's": 1.2}, "250 °C": {"prefactor_THz": 14.0, "log10_of_the_rate_per_second": {"r²SCAN": 1.4, "HSE06": 1.6, "DD-PBE0": 1.6, "HISS": 2.1, "HSE06, relaxed": 1.6}, "range_in_decades": 0.7, "H's_rate_over_D's": 1.1}, "400 °C": {"prefactor_THz": 17.0, "log10_of_the_rate_per_second": {"r²SCAN": 4.1, "HSE06": 4.3, "DD-PBE0": 4.3, "HISS": 4.6, "HSE06, relaxed": 4.3}, "range_in_decades": 0.5, "H's_rate_over_D's": 1.2}}}], "notes": ["It also shifts to and from a neighbouring place, over less than 0.2 eV and with too low a barrier back to count as a hop."]}, {"charge": "−1", "start": {"hydrogen_is": "H on metal", "hydrogen": [{"nearest_O_Å": 2.279, "its_metals": "Ga at 1.73 Å (4 O), In at 1.92 Å (4 O), In at 2.35 Å (6 O)", "Bader_charge_e": -0.47}]}, "search": "22 relaxations at neighbouring places, 17 NEBs and 19 saddles", "ionising": "It can give electrons to the conduction band, as it becomes a hydroxyl. In r²SCAN the lowest such way found has its top 0.50 eV over the start. That is only an upper bound, and has no rate, since the band lies well over its true edge at this k-point. That way is lower than any hop that was found at this charge, so in r²SCAN it would probably ionise first.", "hops": [{"hop": "H moves among the metals", "saddles_on_the_way": 2, "H_moves_Å": [2.86], "film's_change": {"furthest_move": "O by 0.91 Å", "move_over_0.5_Å": "2 O", "bonds_broken": "2 In–O", "bonds_made": "2 In–O and 1 Zn–O"}, "saddle": {"its_unstable_mode_moves_most": "H", "hydrogen": [{"nearest_O_Å": 2.27, "its_metals": "In at 1.86 Å (6 O), Zn at 1.88 Å (4 O), In at 2.42 Å (6 O)", "Bader_charge_e": -0.41}], "atoms_within_3.5_Å_of_the_moving_H_xyz": "H 0.00 0.00 0.00; In 1.54 -0.25 1.02; Zn -1.69 -0.80 0.22; O 1.52 1.68 -0.19; O -0.59 -0.88 2.01; O -1.19 -0.96 -1.72; In -0.65 2.31 0.29; O 2.09 -0.82 -1.39; O -2.52 1.00 0.35; In 0.33 -2.30 -1.58; Ga 2.04 0.99 -1.88; O -0.28 -3.13 0.36; O -0.43 2.00 2.49; O -1.05 2.73 -1.82; Ga -0.62 -2.69 2.15", "imaginary_wavenumber_cm⁻¹": 179}, "end": {"hydrogen_is": "H on metal", "hydrogen": [{"nearest_O_Å": 2.408, "its_metals": "In at 1.76 Å (5 O), In at 1.86 Å (6 O)", "Bader_charge_e": -0.41}]}, "end_over_the_start_eV": {"r²SCAN": 0.27, "HSE06": 0.36, "DD-PBE0": 0.37, "HISS": 0.5, "HSE06, relaxed": 0.35}, "barrier_eV": {"r²SCAN": 0.58, "HSE06": 0.71, "DD-PBE0": 0.73, "HISS": 0.95, "HSE06, relaxed": 0.71}, "barrier's_range_across_methods": {"eV": 0.37, "percent_of_their_mean": 51}, "zero-point_change_eV": -0.09, "rates": {"100 °C": {"prefactor_THz": 360.0, "log10_of_the_rate_per_second": {"r²SCAN": 6.8, "HSE06": 4.9, "DD-PBE0": 4.7, "HISS": 1.7, "HSE06, relaxed": 4.9}, "range_in_decades": 5.0, "H's_rate_over_D's": 1.4}, "250 °C": {"prefactor_THz": 240.0, "log10_of_the_rate_per_second": {"r²SCAN": 8.8, "HSE06": 7.5, "DD-PBE0": 7.3, "HISS": 5.2, "HSE06, relaxed": 7.5}, "range_in_decades": 3.6, "H's_rate_over_D's": 1.3}, "400 °C": {"prefactor_THz": 200.0, "log10_of_the_rate_per_second": {"r²SCAN": 10.0, "HSE06": 9.0, "DD-PBE0": 8.8, "HISS": 7.2, "HSE06, relaxed": 9.0}, "range_in_decades": 2.8, "H's_rate_over_D's": 1.2}}}, {"hop": "H moves among the metals", "saddles_on_the_way": 1, "H_moves_Å": [2.61], "film's_change": {"furthest_move": "O by 0.92 Å", "move_over_0.5_Å": "1 O", "bonds_broken": "1 In–O"}, "saddle": {"its_unstable_mode_moves_most": "H", "hydrogen": [{"nearest_O_Å": 2.266, "its_metals": "In at 1.83 Å (4 O), Zn at 2.23 Å (4 O)", "Bader_charge_e": -0.4}], "atoms_within_3.5_Å_of_the_moving_H_xyz": "H 0.00 0.00 0.00; In 0.70 0.79 -1.49; Zn -0.79 -1.81 -1.03; O 0.64 -2.16 0.23; Zn -2.20 0.16 0.85; O -0.62 0.17 2.28; O 0.50 2.35 0.01; O -0.95 -0.28 -2.26; Zn 0.03 -1.65 1.95; In 1.06 1.58 2.12; O -2.37 -1.79 0.25; O 2.73 0.01 -1.57; O 2.73 0.41 1.67; Ga -2.47 0.70 -2.09; O -2.43 2.24 0.80", "imaginary_wavenumber_cm⁻¹": 249}, "end": {"hydrogen_is": "H on metal", "hydrogen": [{"nearest_O_Å": 2.321, "its_metals": "Zn at 1.66 Å (5 O), In at 2.05 Å (4 O)", "Bader_charge_e": -0.44}]}, "end_over_the_start_eV": {"r²SCAN": 0.46, "HSE06": 0.47, "DD-PBE0": 0.47, "HISS": 0.5, "HSE06, relaxed": 0.45}, "barrier_eV": {"r²SCAN": 0.68, "HSE06": 0.64, "DD-PBE0": 0.65, "HISS": 0.65, "HSE06, relaxed": 0.64}, "barrier's_range_across_methods": {"eV": 0.04, "percent_of_their_mean": 6}, "zero-point_change_eV": -0.03, "rates": {"100 °C": {"prefactor_THz": 23.0, "log10_of_the_rate_per_second": {"r²SCAN": 4.2, "HSE06": 4.7, "DD-PBE0": 4.7, "HISS": 4.5, "HSE06, relaxed": 4.7}, "range_in_decades": 0.5, "H's_rate_over_D's": 1.5}, "250 °C": {"prefactor_THz": 20.0, "log10_of_the_rate_per_second": {"r²SCAN": 6.8, "HSE06": 7.1, "DD-PBE0": 7.1, "HISS": 7.0, "HSE06, relaxed": 7.1}, "range_in_decades": 0.3, "H's_rate_over_D's": 1.3}, "400 °C": {"prefactor_THz": 19.0, "log10_of_the_rate_per_second": {"r²SCAN": 8.2, "HSE06": 8.5, "DD-PBE0": 8.4, "HISS": 8.4, "HSE06, relaxed": 8.5}, "range_in_decades": 0.3, "H's_rate_over_D's": 1.3}}, "notes": ["At the end, in r²SCAN, the highest filled level lies over the conduction edge or within 0.3 eV of it, so in a larger cell the band may take its electrons."]}]}], "note_on_the_runs": "A run of rough relaxations has up to four, with the time of all and the steps of the longest.", "run_times": ["rough r²SCAN relaxations of a search, in our DFT code, 14 runs (169 atoms): 88 to 570 s each on 8 vCPUs (AMD EPYC).", "rough r²SCAN bands, with their saddles and descents, in our DFT code, 84 runs (169 atoms): 168 to 2,042 s each on 8 vCPUs (AMD EPYC, Intel Xeon).", "r²SCAN saddle search and single point, in our DFT code, 6 runs (169 atoms): 260 to 462 s each on 8 vCPUs (AMD EPYC).", "single points in HSE06, DD-PBE0, HISS, with the search for lower states, in our DFT code, 10 runs (169 atoms): 37 to 52 s each on one H200.", "HSE06 saddle search and single point, in our DFT code, 5 runs (169 atoms): 27 to 37 s each on one H200.", "r²SCAN relaxation and single point, in our DFT code, 5 runs (169 atoms): 231 to 290 s each on 8 vCPUs (AMD EPYC).", "HSE06 relaxation and single point, in our DFT code, 5 runs (169 atoms): 21 to 36 s each on one H200.", "the whole cell's rough r²SCAN force constants, by finite differences, in our DFT code, 6 runs (169 atoms): 168 to 228 s each on one H200.", "the whole cell's rough r²SCAN force constants, by finite differences, in our DFT code, 2 runs (169 atoms): 207 to 258 s each on one H100.", "single points in r²SCAN, HSE06, DD-PBE0, HISS, with the search for lower states, in our DFT code, 2 runs (169 atoms): 44 to 53 s each on one H100."]}